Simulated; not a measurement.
{"formula": "Ta3SI7", "space_group": "P3m1", "property": "refractive index and optical absorption", "method": {"name": "r²SCAN+rVV10 by independent particles, moved to HSE06's gap, without excitons, local fields, phonons or spin–orbit coupling", "program": "dft", "known_error": "In our tests on 54 crystals with direct gaps over 1.2 eV, it missed the refractive index measured below the gap by 3% on average, while Abbe numbers were about a quarter too high, and absorption near the edge was often only half the measured."}, "notes": ["Local fields would lower the index and the absorption most for light polarised perpendicular to its layers. In our tests on four layered semiconductors, that index less the one within the layers was 0.2 to 0.6 too high, so a large birefringence may be half the real one, and a small one many times too small or of the wrong sign. If p, d or f levels of I form a band edge, spin–orbit coupling mixes them, which can brighten a weak or forbidden transition, though not one that parity forbids.", "The onsets share the error of HSE06's gap. We have no test on such crystals, and in our tests on other compounds of early transition metals HSE06 was usually wider than the measured gap, mostly an edge of absorption, by 0.4 to 1.0 eV."], "caution": "Some of these results are doubtful; see the notes after them.", "values": {"refractive_index_at_long_wavelengths": 2.85, "electronic_permittivity": 8.13, "refractive_index_at_589_nm": 2.77, "refractive_index_at_589_nm_by_polarisation": {"across c": 2.96, "along c": 2.44}, "birefringence_at_long_wavelengths": 0.315, "birefringence_at_589_nm": 0.52, "abbe_number": null, "onset_of_direct_absorption_at_1_per_μm_eV": 1.34, "onset_above_band_gap_eV": 0.09, "onset_of_direct_absorption_at_10_per_μm_eV": 1.68, "direct_absorption_at_589_nm_per_μm": 7.7, "efficiency_of_an_ideal_solar_cell_0.5_μm_thick_by_direct_absorption_percent": 31.0}, "structure": {"cell": {"a": 7.567, "c": 6.769}, "sites": [["Ta", "3d", 0.1283, 0.8717, 0], ["S", "1a", 0, 0, 0.2545], ["I", "1b", "1/3", "2/3", 0.7878], ["I", "3d", 0.5022, 0.4978, 0.2289], ["I", "3d", 0.8312, 0.1688, 0.7255]], "relaxed_in": "r²SCAN+rVV10", "starting_structure": "a calculated one, made by putting other elements into a structure from the Materials Project or the Crystallography Open Database and relaxing it with the learned potential PET-OMat"}, "ground_state": {"method": "r²SCAN+rVV10", "program": "dft", "energy_above_hull_meV_per_atom": 0, "magnetic_order": "none"}, "notes_on_the_results": {"notes": ["Every transition is moved up by 0.52 eV, which makes the least direct gap 1.25 eV, as in HSE06. That is also its band gap.", "The transition across r²SCAN+rVV10's least direct gap, at Γ, is weak: its Kane energy 2|p|²/m is 0.05 eV, as a mean over polarisations (0.08 across c and 0.00 along c). That is summed over the 2 transitions within about 0.03 eV of the lowest. The first transition at that point whose mean Kane energy is 1 eV or more lies 1.16 eV higher.", "The polarisations' onsets lie close together: their spread, from where one reaches 1 per μm to where all do, is 0.06 eV.", "Up to 8 eV, the mean ε₂, smoothed by 0.1 eV, has peaks of 3.5 at 1.7 eV, 6.2 at 3.2 eV, 8.1 at 4.2 eV and 7.7 at 6.3 eV.", "Light of 589 nm lies above the direct gap, so the index there is the real part of a complex one, which we haven't tested and which can change fast with the wavelength. The mean index rises by 0.0429 from 656 to 486 nm, for an Abbe number of 41.3, which doesn't count, since the crystal absorbs at or near those wavelengths.", "Sunlight (AM1.5G) offers 37.7 mA/cm² above the band gap of 1.25 eV, of which a film 500 nm thick on a mirror, with no reflection at its front, absorbs 35.4. With only the radiative loss of a perfect absorber with that gap, a film's efficiency would be 31.0%.", "The remaining notes are on the crystal's structure and ground state.", "At its size, the gap in r²SCAN+rVV10 is typically 20 to 40% too narrow, by our tests, and can be under half the real one."]}, "run_times": {"this_property": ["HSE06 single point with band energies (11 atoms, 48 k-points, bands at 1 k-point): 20 s on 16 vCPUs (AMD EPYC).", "r²SCAN+rVV10 single point with independent-particle optics (11 atoms, 150 k-points, 156 bands, k·p interpolation between the k-points): 2.7 min on 4 vCPUs (Intel Xeon).", "r²SCAN+rVV10 single point with independent-particle optics (11 atoms, 150 k-points, 1 k-point for the optics, 33 empty bands): 90 s on 4 vCPUs (Intel Xeon).", "Together these used 22 vCPU-minutes."]}}